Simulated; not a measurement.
{"formula": "Hf3V2Ga3", "space_group": "P6_3/mcm", "property": "relaxed structure and formation energy", "method": {"name": "r²SCAN", "program": "dft", "known_error": "On magnetic metals in our tests, it missed measured formation enthalpies by 0.08 eV per atom and volumes by 2% on average. Its competing phases and elements may have used any of our builds. Put on one zero, their energies agreed within 0.13 meV per atom in nine of ten, but about one magnetic run in fifty ended in another state."}, "notes": ["A learned potential took the relaxation's first steps, and DFT finished it. No distortion of lower symmetry was looked for, except any that an order of spins or orbitals brings, so the crystal may be unstable against one.", "The values with spin–orbit coupling rest on a further run, with no atom moved and the spins started along c. All the others leave it out.", "The hull is built from a list of measured and predicted phases of these elements, in the same method. Most of those were relaxed by a learned potential and then loosely by DFT, which in a few left the potential's cell as it was.", "In our tests the cohesive energies of 22 transition metals missed by 0.4 eV per atom on average, and a compound carries its elements' errors in proportion.", "The states at the Fermi level are averaged over about 0.1 eV.", "The formation energy is relative to hcp Hf, bcc V and α-Ga.", "Our list of phases has no other structure of this formula, so none was compared."], "caution": "Some of these results are doubtful; see the notes after them.", "values": {"formation_energy_eV_per_atom": -0.495, "energy_above_hull_meV_per_atom": 0, "cohesive_energy_eV_per_atom": 5.11, "band_gap_eV": 0.0, "states_at_fermi_level_per_eV_per_atom": 0.35, "unenhanced_sommerfeld_coefficient_mJ_per_K2_per_mol_of_atoms": 0.81, "density_g_per_cm3": 10.17, "volume_Å3_per_atom": 17.28, "magnetic_order": "antiferromagnetic", "kind_of_order_is_decided_in_this_method": true, "net_moment_μB_per_formula_unit": 0.0, "formation_energy_with_spin_orbit_eV_per_atom": -0.497, "band_gap_with_spin_orbit_eV": 0.0, "states_at_fermi_level_with_spin_orbit_per_eV_per_atom": 0.34, "dimensions_of_bonding": 3, "is_polar": false, "nearest_neighbours_Å": {"V–V": 2.64, "V–Ga": 2.71, "Hf–Ga": 2.72}, "neighbours": {"Hf": "5 Ga (2 at 2.72, 1 at 2.75 and 2 at 2.91 Å), 6 Hf (4 at 3.25 and 2 at 3.30 Å) and 4 V at 3.27 Å", "V": "2 V at 2.64 Å, 6 Ga at 2.71 Å and 6 Hf at 3.27 Å", "Ga": "4 V at 2.71 Å, 5 Hf (2 at 2.72, 1 at 2.75 and 2 at 2.91 Å) and 2 Ga at 3.05 Å"}, "lowest_mixture_of_other_formulas": [{"formula": "HfVGa", "space_group": "P4/nmm", "share_of_atoms": 0.75, "formation_energy_eV_per_atom": -0.425, "structure_is_by_analogy": true}, {"formula": "HfGa", "space_group": "I4_1/amd", "share_of_atoms": 0.25, "formation_energy_eV_per_atom": -0.604, "structure_is_by_analogy": true}], "energy_above_that_mixture_meV_per_atom": -25}, "structure": {"cell": {"a": 7.776, "c": 5.278}, "sites": [["Hf", "6g", 0.2449, 0, 0.25], ["V", "4d", "1/3", "2/3", 0], ["Ga", "6g", 0.5987, 0, 0.25]], "relaxed_in": "r²SCAN", "before_relaxation": {"source": "a guess, made by putting other elements into another crystal's structure, and relaxing or resizing it with learned potentials", "space_group": "P6_3/mcm", "cell": {"a": 7.747, "c": 5.221}, "sites": [["Hf", "6g", 0.2448, 0, 0.25], ["V", "4d", "1/3", "2/3", 0], ["Ga", "6g", 0.5966, 0, 0.25]]}}, "notes_on_the_results": {"notes": ["The HfGa in the mixture lies 29 meV per atom below a measured form, which is in space group Pbcm (COD 1522450).", "The relaxed crystal is itself among the listed phases, one built by analogy with a form of Hf₃Nb₂Ga₃.", "Only some starts reach its moments, and DFT often gives such a metal moments that the real one lacks, so this one's may not be real.", "In its magnetic order, a distortion shifts atoms by up to 0.02 Å, which is averaged out in the structure that is given."]}, "run_times": {"relaxation_and_ground_state": ["The learned potential PET-OMat, first guess at the structure, which DFT may not use (16 atoms): 10 s on 4 vCPUs (AMD EPYC).", "r²SCAN single point, 12 runs (16 atoms): from 25 s (175 k-points, light settings) to 2.0 min (175 k-points, spin-polarised, light settings) on 4 vCPUs (Intel Xeon), summing to 11 min.", "r²SCAN single point, 12 runs: from 14 s (16 atoms, 175 k-points, spin-polarised, light settings) to 3.9 min (32 atoms, 144 k-points, spin-polarised, light settings) on 16 vCPUs (Intel Xeon), summing to 22 min.", "r²SCAN relaxation, 7 runs (spin-polarised): from 24 s (16 atoms, 175 k-points, 2 steps) to 1.7 min (32 atoms, 105 k-points, 5 steps) on 16 vCPUs (Intel Xeon), summing to 5.8 min.", "r²SCAN single point with band energies (32 atoms, 168 k-points, bands at 104 k-points, spin-polarised): 3.4 min on 16 vCPUs (Intel Xeon).", "r²SCAN single point with density of states (32 atoms, 54 k-points, 432-point k-mesh for the density of states, spin-polarised): 2.1 min on 16 vCPUs (Intel Xeon).", "r²SCAN+SOC single point with density of states (32 atoms, 54 k-points, 432-point k-mesh for the density of states): 8.8 min on 16 vCPUs (Intel Xeon).", "Together these used 12 vCPU-hours."]}}